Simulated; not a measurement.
{"formula": "YTi2Ga4", "space_group": "I4/mmm", "property": "magnetic ground state among collinear orders", "method": {"name": "r²SCAN", "program": "dft", "known_error": "On metals with no moment on V to Ni or in an f shell in our tests, it told rightly whether a magnet has a net moment or is an antiferromagnet in 4 of 7, gave moments to 7 of 18 that have no magnetic order, and made weak magnets' moments several times too large."}, "notes": ["The moments are spins alone, and a site's is that within a sphere whose radius is about 0.4 of its atom's shortest bond.", "r²SCAN can give a metal moments that are too large, or that the real one lacks, and can choose the wrong order."], "caution": "Some of these results are doubtful; see the notes after them.", "structure": {"cell": {"a": 6.688, "c": 5.53}, "sites": [["Y", "2a", 0, 0, 0], ["Ti", "4d", 0, 0.5, 0.25], ["Ga", "8h", 0.3055, 0.3055, 0]], "relaxed_in": "r²SCAN", "starting_structure": "a measured one from the Crystallography Open Database"}, "values": {"magnetic_order": "antiferromagnetic", "kind_of_order_is_decided_in_this_method": true, "net_moment_μB_per_formula_unit": 0.0, "site_moments_μB": {"Ti": [0.76, -0.76]}, "list_of_orders": [{"order": "the ground state's order (spins opposed in none of the Ti–Ti pairs at 2.76 Å and all at 4.73 Å)", "energy_meV_per_magnetic_atom": -14.0}, {"order": "spins opposed in none of the Ti–Ti pairs at 2.76 Å and half at 4.73 Å", "energy_meV_per_magnetic_atom": -10.1}, {"order": "spins opposed in none of the Ti–Ti pairs at 2.76 Å and 3/4 at 4.73 Å", "energy_meV_per_magnetic_atom": -9.9}, {"order": "parallel spins", "energy_meV_per_magnetic_atom": 0}, {"order": "spins opposed in all of the Ti–Ti pairs at 2.76 Å and none at 4.73 Å (0.3 μB on Ti)", "energy_meV_per_magnetic_atom": 22}]}, "ground_state": {"method": "r²SCAN", "program": "dft", "energy_above_hull_meV_per_atom": 24}, "notes_on_the_results": {"notes": ["By their coarse meshes of k-points, the list's energies can be several meV off.", "Spins are parallel out to 2.76 Å, and opposed in all of the Ti–Ti pairs at 4.73 Å and in all at 5.48 Å. The spins form alternating (100) layers, 3.3 Å apart.", "This is the lowest state found from 12 collinear starts. The list's distances and energies, per Ti, are from rougher runs with fewer k-points, on the structure relaxed from parallel spins. With the full k-points, and relaxed only where that promised a gain, this state lies 13.2 meV per Ti below parallel spins. The list leaves out further states, from +12.4 up."]}}